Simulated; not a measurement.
{"formula": "MgZrCo4", "space_group": "F-43m", "property": "magnetic moments under pressure", "method": {"name": "r²SCAN, from cells of slightly less and more volume with the shape and atoms relaxed, at 0 K", "program": "dft", "known_error": "In our tests of r²SCAN on three strongly magnetic metals, the net moment's fall with pressure was within 12% of the measured one in two of them, but three times too small in YFe₂, and in 29 crystals whose d ln m/d ln V was 1 or more, another meta-GGA found no magnetic order in half, and typically differed by a factor of two in the rest."}, "notes": ["The remaining notes are on the crystal's structure and ground state.", "r²SCAN puts the magnetic metals Cr, Fe and Co too low in energy beside many of their compounds, so one that has been made can seem unstable, most of all where that element is among its competing phases.", "r²SCAN can give a metal moments that are too large, or that the real one lacks, and can choose the wrong order."], "caution": "Some of these results are doubtful; see the notes after them.", "values": {"log_moment_slope_with_log_volume": 1.36, "hydrostatic_bulk_modulus_GPa": 142}, "structure": {"cell": {"a": 6.869}, "sites": [["Mg", "4a", 0, 0, 0], ["Zr", "4c", 0.25, 0.25, 0.25], ["Co", "16e", 0.6246, 0.6246, 0.6246]], "relaxed_in": "r²SCAN", "starting_structure": "a calculated one from the Alexandria database"}, "ground_state": {"method": "r²SCAN", "program": "dft", "energy_above_hull_meV_per_atom": 7, "magnetic_order": "ferromagnetic"}, "notes_on_the_results": {"notes": ["With 2% less and more volume (steps of 0.02 in ln V), and the shape and atoms relaxed, in the same magnetic order, the pressure changes by +2.97 and −2.72 GPa, which is a bulk modulus of 142 GPa.", "The integral of the spin density's size, which is 1.32 μB per atom, changes by −2.80% when squeezed and by +2.66% when stretched, so d ln m/d ln V is 1.36. The net moment changes by −0.154 and +0.150 μB per formula unit.", "Its elastic constants didn't settle whether the structure is mechanically stable, and these results are for it with its symmetry kept."]}, "run_times": {"this_property": ["r²SCAN relaxation in a fixed cell, 3 runs (6 atoms, 10×10×10 k-mesh, spin-polarised): from 7 s (1 step) to 15 s (3 steps) on 16 vCPUs, summing to 34 s."]}}